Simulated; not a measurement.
{"formula": "BiInGa2S6", "space_group": "C2/c", "property": "relaxed structure and formation energy", "method": {"name": "r²SCAN", "program": "dft", "known_error": "On compounds other than oxides and halides in our tests, it missed measured formation enthalpies by 0.06 eV per atom and volumes by 1.6% on average. Its competing phases and elements may have used any of our builds. Put on one zero, their energies agreed within 0.13 meV per atom in nine of ten, but about one magnetic run in fifty ended in another state."}, "notes": ["A learned potential took the relaxation's first steps, and DFT finished it. No distortion of lower symmetry was looked for, except any that an order of spins or orbitals brings, so the crystal may be unstable against one.", "The values with spin–orbit coupling rest on a further run, with no atom moved. All the others leave it out. In our tests on four compounds of Pb, formation energies lay 0.12 eV per atom below measured enthalpies on average without the coupling, and 0.03 below with it.", "The hull is built from a list of measured and predicted phases of these elements, in the same method. Most of those were relaxed by a learned potential and then loosely by DFT, which in a few left the potential's cell as it was.", "Without spin–orbit coupling, which lowers free atoms of Tl, Pb, Bi and Po, the cohesive energy is too high.", "A label such as S1 counts that element's sites, in the structure's order.", "Our list of phases has no other structure of this formula, so none was compared."], "caution": "Some of these results are doubtful; see the notes after them.", "structure": {"cell": {"a": 12.255, "b": 11.786, "c": 6.571, "beta": 101.11}, "sites": [["Bi", "4e", 0, 0.1015, 0.25], ["In", "4e", 0, 0.7144, 0.25], ["Ga", "8f", 0.188, 0.4134, 0.2956], ["S", "8f", 0.1214, 0.101, 0.6548], ["S", "8f", 0.1275, 0.2582, 0.1032], ["S", "8f", 0.1397, 0.4225, 0.6164]], "relaxed_in": "r²SCAN", "before_relaxation": {"source": "a calculated one from the Alexandria database", "space_group": "C2/c", "cell": {"a": 12.383, "b": 11.873, "c": 6.616, "beta": 101.37}, "sites": [["Bi", "4e", 0, 0.1013, 0.25], ["In", "4e", 0, 0.714, 0.25], ["Ga", "8f", 0.188, 0.414, 0.2936], ["S", "8f", 0.1205, 0.0993, 0.656], ["S", "8f", 0.1289, 0.2573, 0.1019], ["S", "8f", 0.1419, 0.4207, 0.6167]]}}, "values": {"formation_energy_eV_per_atom": -0.664, "energy_above_hull_meV_per_atom": 46, "cohesive_energy_eV_per_atom": 3.47, "band_gap_eV": 1.75, "gap_is_direct": false, "least_direct_gap_eV": 2.06, "density_g_per_cm3": 4.68, "volume_Å3_per_atom": 23.28, "magnetic_order": "none", "formation_energy_with_spin_orbit_eV_per_atom": -0.628, "band_gap_with_spin_orbit_eV": 1.69, "least_direct_gap_with_spin_orbit_eV": 1.87, "dimensions_of_bonding": 3, "is_polar": false, "nearest_neighbours_Å": {"Ga–S": 2.27, "In–S": 2.56, "Bi–S": 2.71}, "neighbours": {"Bi": "6 S (2 at 2.71, 2 at 2.79 and 2 at 2.94 Å) [BiS₆ octahedron, angles 72 to 97°]", "In": "6 S (2 at 2.56, 2 at 2.62 and 2 at 2.78 Å) [InS₆ octahedron, angles 77 to 104°]", "Ga": "4 S (1 at 2.27, 1 at 2.28 and 2 at 2.30 Å) [GaS₄ tetrahedron, angles 103 to 116°]", "S1": "1 Ga at 2.30 Å, 1 In at 2.78 Å and 2 Bi at 2.79 and 2.94 Å", "S2": "1 Ga at 2.27 Å, 1 In at 2.56 Å and 1 Bi at 2.71 Å", "S3": "2 Ga at 2.28 and 2.30 Å (115° apart) and 1 In at 2.62 Å"}, "shortest_distances_of_other_pairs_Å": {"Ga–Ga": 3.87, "Bi–In": 3.94}, "lowest_mixture_of_other_formulas": [{"formula": "BiIn2GaS6", "space_group": "P2_1/m", "share_of_atoms": 0.5, "formation_energy_eV_per_atom": -0.704, "structure_is_from": "the Materials Project"}, {"formula": "Ga2S3", "space_group": "Cc", "share_of_atoms": 0.375, "formation_energy_eV_per_atom": -0.813, "structure_is_from": "the Materials Project"}, {"formula": "Bi2S3", "space_group": "Pnma", "share_of_atoms": 0.125, "formation_energy_eV_per_atom": -0.427, "structure_is_from": "the Materials Project"}], "energy_above_that_mixture_meV_per_atom": 46}, "notes_on_the_results": {"notes": ["Through its 6 S, Bi shares edges with 2 Bi and 3 In, and corners with 6 Ga. Through its 6 S, In shares edges with 3 Bi, and corners with 8 Ga. Through its 4 S, Ga shares corners with 3 Bi, 4 In and 2 Ga (Ga–S–Ga 115°).", "The formation energy is relative to rhombohedral Bi, tetragonal In, α-Ga and orthorhombic S₈.", "No moments survive from a start with parallel spins.", "The band gap is indirect, from the zone-boundary point k = (1, 0, 0) to Γ. The least direct gap lies at a point near k = (0, 0.35, 0). Here k is in the reciprocal axes of the conventional cell.", "Spin–orbit coupling narrows the gap in r²SCAN little, if at all. In our tests on such compounds of Pb, Bi or Po, that gap was typically 20 to 30% narrower than HSE06's, which may itself be too wide."]}, "run_times": {"relaxation_and_ground_state": ["The learned potential PET-MAD, first guess at the structure, which DFT may not use (20 atoms): 10 s on 4 vCPUs (AMD EPYC).", "r²SCAN single point, 2 runs (20 atoms): 10 s (12 k-points) and 23 s (24 k-points, spin-polarised) on 4 vCPUs (AMD EPYC).", "r²SCAN single point (20 atoms, 90 k-points): 17 s on 16 vCPUs (AMD EPYC).", "r²SCAN relaxation (20 atoms, 24 k-points, 6 steps): 17 s on 16 vCPUs (AMD EPYC).", "r²SCAN single point with band energies, 3 runs (20 atoms, 24 k-points): from 9 s (bands at 16 k-points) to 17 s (bands at 68 k-points) on 16 vCPUs (AMD EPYC), summing to 38 s.", "r²SCAN+SOC single point with band energies (20 atoms, 12 k-points, bands at 12 k-points): 21 s on 16 vCPUs (AMD EPYC).", "Together these used 28 vCPU-minutes."]}}